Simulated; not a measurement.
{"formula": "Bi2Mo3O12", "space_group": "P2_1/c", "property": "relaxed structure and formation energy", "method": {"name": "r²SCAN", "program": "dft", "known_error": "On oxides and halides in our tests, it missed measured formation enthalpies by 0.07 eV per atom and volumes by 1% on average. Its competing phases and elements may have used one too. Put on one zero, their energies agreed within 0.13 meV per atom in nine of ten, but about one magnetic run in fifty ended in another state."}, "notes": ["DFT took every step of the relaxation. No distortion of lower symmetry was looked for, except any that an order of spins or orbitals brings, so the crystal may be unstable against one.", "The values with spin–orbit coupling rest on a further run, with no atom moved. All the others leave it out. In our tests on four compounds of Pb, formation energies lay 0.12 eV per atom below measured enthalpies on average without the coupling, and 0.03 below with it.", "The hull is built from a list of measured and predicted phases of these elements, in the same method. Most of those were relaxed by a learned potential and then loosely by DFT, which in a few left the potential's cell as it was.", "In our tests the cohesive energies of 22 transition metals missed by 0.4 eV per atom on average, and a compound carries its elements' errors in proportion.", "Without spin–orbit coupling, which lowers free atoms of Tl, Pb, Bi and Po, the cohesive energy is too high.", "A label such as Bi1 counts that element's sites, in the structure's order.", "The formation energy is relative to rhombohedral Bi, bcc Mo and O₂ molecules.", "With spin–orbit coupling a gap in r²SCAN is usually too narrow, so it needn't be nearer the real one than the gap without."], "caution": "Some of these results are doubtful; see the notes after them.", "structure": {"cell": {"a": 7.709, "b": 11.463, "c": 11.951, "beta": 114.61}, "sites": [["Bi", "4e", 0.09, 0.1294, 0.4181], ["Bi", "4e", 0.2634, 0.6329, 0.7562], ["Mo", "4e", 0.0435, 0.6139, 0.4191], ["Mo", "4e", 0.2601, 0.1321, 0.8006], ["Mo", "4e", 0.4241, 0.6501, 0.1073], ["O", "4e", 0.0444, 0.2087, 0.8007], ["O", "4e", 0.0606, 0.0542, 0.2394], ["O", "4e", 0.1276, 0.2108, 0.0783], ["O", "4e", 0.1345, 0.5493, 0.5777], ["O", "4e", 0.1564, 0.0584, 0.6603], ["O", "4e", 0.2219, 0.6962, 0.1489], ["O", "4e", 0.2319, 0.7043, 0.4328], ["O", "4e", 0.2962, 0.5606, 0.9791], ["O", "4e", 0.3035, 0.0289, 0.9111], ["O", "4e", 0.3754, 0.2069, 0.4284], ["O", "4e", 0.4568, 0.0503, 0.2799], ["O", "4e", 0.4881, 0.185, 0.7973]], "relaxed_in": "r²SCAN", "before_relaxation": {"source": "a calculated one from the Materials Project", "space_group": "P2_1/c", "cell": {"a": 7.695, "b": 11.408, "c": 11.848, "beta": 114.31}, "sites": [["Bi", "4e", 0.093, 0.1293, 0.4224], ["Bi", "4e", 0.2611, 0.6328, 0.7582], ["Mo", "4e", 0.0477, 0.6154, 0.4189], ["Mo", "4e", 0.2594, 0.1318, 0.7952], ["Mo", "4e", 0.4239, 0.6484, 0.1069], ["O", "4e", 0.0471, 0.2075, 0.8012], ["O", "4e", 0.059, 0.0517, 0.2384], ["O", "4e", 0.1244, 0.2119, 0.0769], ["O", "4e", 0.1421, 0.5485, 0.5752], ["O", "4e", 0.1526, 0.0575, 0.6535], ["O", "4e", 0.22, 0.6961, 0.1464], ["O", "4e", 0.2328, 0.7074, 0.4279], ["O", "4e", 0.297, 0.5578, 0.9777], ["O", "4e", 0.3105, 0.0272, 0.9056], ["O", "4e", 0.3785, 0.2068, 0.4307], ["O", "4e", 0.4579, 0.0479, 0.2802], ["O", "4e", 0.4831, 0.1889, 0.7897]]}}, "values": {"formation_energy_eV_per_atom": -1.909, "energy_above_hull_meV_per_atom": 0, "cohesive_energy_eV_per_atom": 5.18, "band_gap_eV": 2.9, "gap_is_direct": false, "least_direct_gap_eV": 2.94, "density_g_per_cm3": 6.21, "volume_Å3_per_atom": 14.12, "magnetic_order": "none", "formation_energy_with_spin_orbit_eV_per_atom": -1.848, "band_gap_with_spin_orbit_eV": 2.73, "least_direct_gap_with_spin_orbit_eV": 2.73, "dimensions_of_bonding": 3, "is_polar": false, "nearest_neighbours_Å": {"Mo–O": 1.7, "Bi–O": 2.17}, "neighbours": {"Bi1 and Bi2": "8 O at 2.17 to 2.90 Å", "Mo1, Mo2 and Mo3": "5 O (4 at 1.70 to 1.90 and 1 at 2.17 to 2.33 Å) [distorted MoO₅ square pyramid; more O from 2.60 Å]", "O1 and O6": "1 Mo at 1.88 to 1.90 Å and 2 Bi at 2.26 to 2.35 Å", "O2": "1 Mo at 1.85 Å and 2 Bi at 2.23 and 2.61 Å", "O3 and O11": "1 Mo at 1.71 to 1.73 Å and 1 Bi at 2.52 to 2.58 Å (Mo–O–Bi 128 to 138°)", "O4, O10 and O12": "2 Mo (1 at 1.88 and 1 at 2.17 to 2.33 Å) and 1 Bi at 2.17 to 2.34 Å", "O5 and O8": "1 Mo at 1.75 to 1.76 Å and 2 Bi at 2.61 to 2.84 Å", "O7": "1 Mo at 1.73 Å and 1 Bi at 2.90 Å (Mo–O–Bi 129°)", "O9": "1 Mo at 1.70 Å"}, "shortest_distances_of_other_pairs_Å": {"Mo–Mo": 3.34, "Bi–Mo": 3.56, "Bi–Bi": 3.8}, "lowest_mixture_of_other_formulas": [{"formula": "Bi2Mo2O9", "space_group": "P2_1/c", "share_of_atoms": 0.765, "formation_energy_eV_per_atom": -1.857, "structure_is_from": "the Materials Project"}, {"formula": "MoO3", "space_group": "P2_1/c", "share_of_atoms": 0.235, "formation_energy_eV_per_atom": -2.069, "structure_is_from": "the Materials Project"}], "energy_above_that_mixture_meV_per_atom": -3}, "measured": ["Measured: band gap 2.88 eV.", "Measured: density 5.95 g/cm³ (monoclinic, 298 K).", "Measured: density 6.197 g/cm³ (α, X-ray density).", "Measured: density 6.07 g/cm³ (288 K).", "Measured: volume 14.13 Å³/atom (296 K, diffraction).", "Measured: volume 13.99 Å³/atom (diffraction)."], "notes_on_the_results": {"notes": ["Through its 8 O, Bi1 shares edges with 3 Bi and 1 Mo, and corners with 7 Mo. Through its 8 O, Bi2 shares edges with 2 Bi and 2 Mo, and corners with 6 Mo. Through their 5 O, Mo1 and Mo2 each share edges with 1 Bi and 1 Mo, and corners with 4 Bi. Through its 5 O, Mo3 shares edges with 1 Bi and 1 Mo, and corners with 5 Bi.", "Started from a learned potential's guess instead, DFT ends with 60 of the 68 atoms over 0.15 Å from the places that are given, by up to 0.59 Å for O, in a cell that is strained by up to 5%. That is 73 meV lower for all 68 atoms together, though on another k-mesh.", "The MoO₃ in the mixture lies 28 meV per atom below a measured form, which is in space group Pnma (COD 9014987).", "Another structure of this formula, one built by analogy with a form of Sm₂Mo₃O₁₂, in space group C2/c, lies 1 meV per atom below the crystal, which counts as a tie, and its volume is about 2% larger.", "The relaxed crystal is itself among the listed phases, one from the Materials Project, and the Materials Project or the COD lists a sample in its space group.", "No moments survive from a start with parallel spins.", "The band gap is indirect, from a point near k = (0.17, 0, 0.33) to a point near k = (0.03, 0, 0.11). At their nearest, the two edges' k-points lie 0.21 Å⁻¹ apart. The least direct gap lies at a point near k = (0.12, 0.06, 0.3). Here k is in the reciprocal axes of the conventional cell.", "Its band edges weren't searched for again with spin–orbit coupling, so its gap with that may be too wide.", "Without spin–orbit coupling, a wide gap in r²SCAN of an oxide of Bi is typically within about 10% of the measured edge of absorption."]}, "run_times": {"relaxation_and_ground_state": ["The learned potential PET-MAD, first guess at the structure, which DFT may not use (68 atoms): 33 s on 4 vCPUs (AMD EPYC).", "r²SCAN single point, 3 runs (68 atoms): from 16 s (8 k-points) to 30 s (12 k-points, spin-polarised) on 16 vCPUs, summing to 74 s.", "r²SCAN single point, 2 runs (68 atoms): 4 s (40 k-points) and 4 s (48 k-points) on one H100 GPU.", "r²SCAN relaxation, 2 runs (68 atoms, 7 steps): 34 s (12 k-points) and 62 s (8 k-points) on 16 vCPUs (AMD EPYC).", "r²SCAN relaxation (68 atoms, 12 k-points, 6 steps): 4 s on one H100 GPU.", "r²SCAN single point with band energies, 3 runs (68 atoms, 12 k-points): from 22 s (bands at 10 k-points) to 62 s (bands at 59 k-points) on 16 vCPUs (AMD EPYC), summing to 1.8 min.", "r²SCAN+SOC single point with band energies (68 atoms, 8 k-points, bands at 16 k-points): 99 s on 16 vCPUs (AMD EPYC).", "Together these used 1.7 vCPU-hours and 11 s of an H100."]}}